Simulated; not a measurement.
{"formula": "Na5Sn2", "space_group": "R-3m", "property": "electric field gradients and quadrupole couplings", "method": {"name": "r²SCAN", "program": "dft", "known_error": "In our tests on 74 crystals, 83 quadrupole couplings of various elements lay typically 10% from the measured ones, and within 25% four times in five, though small ones can be far off."}, "notes": ["The gradients are for atoms at rest. Vzz is the tensor's principal value of largest size. A coupling is the size of eQVzz/h, for the isotope's tabulated quadrupole moment Q (Stone, IAEA, INDC(NDS)-0833, 2021). A site's number counts its element's sites in the structure's order.", "Spin–orbit coupling is left out, which can move the gradients at and beside Sn. In our tests it moved some heavy elements' by next to nothing, and Bi's in Bi₂Se₃ by over half."], "caution": "Some of these results are doubtful; see the notes after them.", "values": {"sites": {"Na1": {"Vzz_1e21_V_per_m2": -0.27, "asymmetry": 0.0, "Vzz_axis": "along c (towards a neighbouring Na)", "isotope": "23Na", "quadrupole_coupling_size_MHz": 0.668, "highest_NQR_line_MHz": 0.334}, "Na2": {"Vzz_1e21_V_per_m2": 0.41, "asymmetry": 0.0, "Vzz_axis": "along c (towards a neighbouring Na)", "isotope": "23Na", "quadrupole_coupling_size_MHz": 1.02, "highest_NQR_line_MHz": 0.511}, "Na3": {"Vzz_1e21_V_per_m2": 0.36, "asymmetry": 0.0, "Vzz_axis": "along c (along its bonds to Na and Sn)", "isotope": "23Na", "quadrupole_coupling_size_MHz": 0.918, "highest_NQR_line_MHz": 0.459}, "Sn": {"Vzz_1e21_V_per_m2": 8.46, "asymmetry": 0.0}}}, "structure": {"cell": {"a": 5.412, "c": 22.233}, "sites": [["Na", "3a", 0, 0, 0], ["Na", "6c", 0, 0, 0.1452], ["Na", "6c", 0, 0, 0.2874], ["Sn", "6c", 0, 0, 0.433]], "relaxed_in": "r²SCAN", "starting_structure": "a calculated one from the Materials Project"}, "ground_state": {"method": "r²SCAN", "program": "dft", "energy_above_hull_meV_per_atom": 0, "magnetic_order": "none"}, "notes_on_the_results": {"notes": ["At Sn, a coarser mesh of k-points may change the gradient by up to a quarter, or by 0.04 × 10²¹ V/m² where it is small."]}, "run_times": {"this_property": ["r²SCAN single point with electric field gradients, 2 runs (7 atoms): 8 s (1,323 k-points) and 10 s (2,560 k-points) on 16 vCPUs (AMD EPYC)."]}}